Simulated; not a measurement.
{"formula": "KTlPbS2", "space_group": "C2/m", "property": "band gap", "method": {"name": "HSE06, without phonons or spin–orbit coupling, but for the values that name the coupling", "program": "dft", "known_error": "In our tests on 150 semiconductors to which it gave 1 to 4 eV, HSE06 missed the measured gap by 0.3 eV on average, and was up to about 1 eV too narrow in ionic ones."}, "notes": ["HSE06's band edges were sought on its k-mesh, at points where the ground state's bands lie at or near their edges, and where its own levels pointed to a narrower gap. So a place that symmetry doesn't fix is usually taken from those bands, and is only rough.", "The change that spin–orbit coupling makes to the gap is from HSE06 made self-consistent with it.", "In our tests on 16 gaps under 4 eV, HSE06 with the coupling was 0.2 eV narrower than measured on average, and it can be 1 eV narrower in an ionic crystal.", "Coordinates of k are in the reciprocal axes of the conventional cell."], "caution": "The crystal's structure or ground state is in some doubt; see the notes after the results.", "values": {"band_gap_eV": 1.63, "gap_type": "indirect", "valence_top_at": "near k = (0, 0.5, 0)", "conduction_bottom_at": "near k = (0, 0.34, 0)", "least_direct_gap_eV": 1.67, "least_direct_gap_at": "near k = (0, 0.5, 0)", "band_gap_with_spin_orbit_eV": 1.56, "gap_type_with_spin_orbit": "direct, or nearly so", "least_direct_gap_with_spin_orbit_eV": 1.56}, "structure": {"cell": {"a": 12.714, "b": 6.084, "c": 8.172, "beta": 102.58}, "sites": [["K", "4i", 0.1668, 0, 0.0928], ["Tl", "4i", 0.1689, 0, 0.5338], ["Pb", "4i", 0.5261, 0, 0.7776], ["S", "4i", -0.0271, 0, 0.264], ["S", "4i", 0.353, 0, 0.9044]], "relaxed_in": "r²SCAN+rVV10", "starting_structure": "a calculated one from the Alexandria database"}, "ground_state": {"method": "r²SCAN+rVV10", "program": "dft", "energy_above_hull_meV_per_atom": 94, "band_gap_eV": 1.29, "band_gap_with_spin_orbit_eV": 1.21, "magnetic_order": "none"}, "notes_on_the_results": {"notes": ["At their nearest, the two edges' k-points lie 0.16 Å⁻¹ apart.", "The remaining notes are on the crystal's structure and ground state.", "The crystal's relaxation moved far from the starting structure."]}, "run_times": {"this_property": ["HSE06 single point with band energies, 2 runs (10 atoms): 9 s (15 k-points, bands at 2 k-points) and 38 s (50 k-points, bands at 7 k-points) on 16 vCPUs (Intel Xeon).", "HSE06+SOC single point with band energies (10 atoms, 15 k-points, bands at 2 k-points): 2.0 min on 16 vCPUs (Intel Xeon).", "Together these used 45 vCPU-minutes."]}}